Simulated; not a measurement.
{"formula": "NaHg2F8", "space_group": "C2/m", "property": "orbital make-up of the electronic states", "method": {"name": "r²SCAN+rVV10, with Löwdin's projections of the states", "program": "our DFT code", "known_error": "In our tests on 61 crystals, our DFT code and VASP agreed within 0.05 eV on a centre and 1 point on a share nine times in ten, but another choice of orbitals often changes a share by 10 to 60% of itself, and typically moves a centre by 0.1 eV, or by 0.3 for an early metal's d and 0.7 for a metal's p."}, "notes": ["Our DFT code projects the states on free atoms' orbitals, made orthogonal by Löwdin's method, and our own script averages over energy, so counts and shares are approximate.", "A shell's centre is the mean energy of the middle 80% of its filled states, over all its element's atoms, and its marks are the means around their 10% and 90% points. Its count includes its share of the bonds, so a formally empty shell has one too.", "What a shell has below the lowest energy that is counted, as in the 2s bands of N, O and F, is left out, so its count can be short.", "Energies are from the Fermi level, and states are counted down to −12 eV, or −17 for Hg 5d. A shell may have gaps between its marks, so its centre is a mean and needn't be a level. Weight in a distant band can pull a mark far out, and the centre too.", "Densities of states are of both spins, and are converged to about 5%, except beside narrow peaks and in dips. Those at the Fermi level are averaged over about 0.1 eV, so beside a steep edge they take in its tail.", "The rest of the states lies in shells that aren't named, such as most elements' outer s, or in no orbital, as between the atoms. Most metals' empty p shells aren't projected on, so their neighbours' counts and shares take in part of that weight.", "These states are calculated without spin–orbit coupling, which would split Hg 5d.", "The remaining notes are on the crystal's structure and ground state.", "Without a U, r²SCAN+rVV10 can turn an insulating oxide or halide with moments into a metal.", "r²SCAN+rVV10 can give a metal moments that are too large, or that the real one lacks, and can choose the wrong order."], "caution": "The crystal's structure or ground state is in some doubt; see the notes after the results.", "structure": {"cell": {"a": 9.53, "b": 6.537, "c": 5.198, "beta": 103.86}, "sites": [["Na", "2a", 0, 0, 0], ["Hg", "4i", 0.3289, 0, 0.7278], ["F", "4i", 0.1196, 0, 0.692], ["F", "4i", 0.458, 0, 0.2322], ["F", "8j", 0.174, 0.1968, 0.2497]], "relaxed_in": "r²SCAN+rVV10", "starting_structure": "a calculated one from the Alexandria database"}, "values": {"filled_shells": {"Hg 5d": {"electrons_per_atom": 9.3, "centre_eV": -6.4, "lower_mark_eV": -7.7, "upper_mark_eV": -2.9}, "F 2p": {"electrons_per_atom": 5.6, "centre_eV": -2.96, "lower_mark_eV": -5.9, "upper_mark_eV": -1.9}}, "states_at_the_fermi_level_per_eV_per_atom": 0.3, "mean_states_per_eV_per_atom_in_ranges_from_the_fermi_level": {"−1.5 to 0 eV": 0.061, "−0.3 to 0 eV": 0.3, "0 to 0.3 eV": 0.31, "0 to 1.5 eV": 0.18}, "shares_at_the_fermi_level_percent": {"F 2p": 66, "Hg 5d": 32, "the rest": 2}, "states_at_the_fermi_level_per_eV_per_atom_of_its_element": {"Hg 5d": 0.53, "F 2p": 0.28}}, "ground_state": {"method": "r²SCAN+rVV10", "program": "our DFT code", "energy_above_hull_meV_per_atom": 44, "magnetic_order": "antiferromagnetic", "kind_of_order_is_decided_in_this_method": false}, "notes_on_the_results": {"notes": ["Within 1.5 eV of the Fermi level the density of states, per eV and atom and averaged over about 0.1 eV, is highest (0.40) at +0.70 eV. It stays above half of that from −0.28 to +0.78 eV. Within 1.5 eV of the Fermi level it is lowest (0.000) at the upper end of that range.", "The remaining notes are on the crystal's structure and ground state.", "The magnetic order is undecided, since the lowest states are too close to rank with confidence.", "The ground state's Fermi level lies about 0.3 eV above a gap of about 1.4 eV, with 2 electrons between them for every 22 atoms."]}, "run_times": {"this_property": ["Our DFT code, r²SCAN+rVV10 single point with density of states (22 atoms, 168 k-points, 910-point k-mesh for the density of states, spin-polarised): 51 s on 16 vCPUs (AMD EPYC)."]}}